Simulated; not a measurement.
{"formula": "NbTe2", "space_group": "R-3m", "property": "relaxed structure and formation energy", "method": {"name": "r²SCAN+rVV10", "program": "dft", "known_error": "On layered crystals in our tests, it missed measured formation enthalpies by 0.08 eV per atom and volumes by 1.9% on average. Its competing phases and elements may have used any of our builds. Put on one zero, their energies agreed within 0.13 meV per atom in nine of ten, but about one magnetic run in fifty ended in another state."}, "notes": ["A learned potential took the relaxation's first steps, and DFT finished it. No distortion of lower symmetry was looked for, except any that an order of spins or orbitals brings, so the crystal may be unstable against one.", "The values with spin–orbit coupling rest on a further run, with no atom moved and the spins started along c. All the others leave it out.", "The hull is built from a list of measured and predicted phases of these elements, in the same method. Most of those were relaxed by a learned potential and then loosely by DFT, which in a few left the potential's cell as it was.", "In our tests the cohesive energies of 22 transition metals missed by 0.4 eV per atom on average, and a compound carries its elements' errors in proportion.", "The states at the Fermi level are averaged over about 0.1 eV.", "A label such as Nb1 counts that element's sites, in the structure's order.", "The formation energy is relative to bcc Nb and trigonal Te.", "r²SCAN+rVV10 can give a metal moments that are too large, or that the real one lacks, and can choose the wrong order."], "caution": "Some of these results are doubtful; see the notes after them.", "structure": {"cell": {"a": 3.711, "c": 83.002}, "sites": [["Nb", "6c", 0, 0, 0.0413], ["Nb", "6c", 0, 0, 0.4585], ["Te", "6c", 0, 0, 0.1032], ["Te", "6c", 0, 0, 0.147], ["Te", "6c", 0, 0, 0.2701], ["Te", "6c", 0, 0, 0.3138]], "relaxed_in": "r²SCAN+rVV10", "before_relaxation": {"source": "a calculated one from the Alexandria database", "space_group": "Cmce", "cell": {"a": 3.705, "b": 6.397, "c": 27.823}, "sites": [["Nb", "8f", 0, 0.0005, 0.1227], ["Te", "8f", 0, 0.1664, 0.3112], ["Te", "8f", 0, 0.1671, 0.443]]}}, "values": {"formation_energy_eV_per_atom": -0.544, "energy_above_hull_meV_per_atom": 0, "cohesive_energy_eV_per_atom": 4.47, "band_gap_eV": 0.0, "states_at_fermi_level_per_eV_per_atom": 0.38, "unenhanced_sommerfeld_coefficient_mJ_per_K2_per_mol_of_atoms": 0.89, "density_g_per_cm3": 7.01, "volume_Å3_per_atom": 27.5, "magnetic_order": "ferrimagnetic", "kind_of_order_is_decided_in_this_method": false, "net_moment_μB_per_formula_unit": 0.01, "formation_energy_with_spin_orbit_eV_per_atom": -0.538, "band_gap_with_spin_orbit_eV": 0.0, "states_at_fermi_level_with_spin_orbit_per_eV_per_atom": 0.44, "dimensions_of_bonding": 2, "is_polar": false, "nearest_neighbours_Å": {"Nb–Te": 2.8}, "neighbours": {"Nb1": "6 Te (3 at 2.80 and 3 at 2.81 Å) [NbTe₆ trigonal prism]", "Nb2": "6 Te at 2.81 Å [NbTe₆ trigonal prism]", "Te1": "3 Nb at 2.81 Å", "Te2": "3 Nb at 2.81 Å", "Te3": "3 Nb at 2.81 Å", "Te4": "3 Nb at 2.80 Å"}, "shortest_distances_of_other_pairs_Å": {"Nb–Nb": 3.71}, "lowest_mixture_of_other_formulas": [{"formula": "Nb5Te8", "space_group": "P312", "share_of_atoms": 0.619, "formation_energy_eV_per_atom": -0.535, "structure_is_by_analogy": true}, {"formula": "NbTe3", "space_group": "Cmcm", "share_of_atoms": 0.381, "formation_energy_eV_per_atom": -0.429, "structure_is_from": "Alexandria"}], "energy_above_that_mixture_meV_per_atom": -49}, "measured": ["Measured on NbTe2 (C2/m): Sommerfeld coefficient 1 mJ/(K²·mol of atoms).", "Measured on NbTe2 (phase not stated): band gap 0 eV (metallic, no gap).", "Measured on NbTe2 (C2/m): band gap 0 eV (a metal, no gap).", "Measured: density 7.62 g/cm³ (rhombohedral, distorted octahedral).", "Measured on NbTe2 (C2/m): volume 26.20 Å³/atom (diffraction)."], "notes_on_the_results": {"notes": ["The crystal's relaxation moved far from the starting structure.", "The crystal's relaxation began in space group Cmce with 12 atoms in the primitive cell, and didn't keep that symmetry, though it ended within 0.03 Å of some that it had lacked.", "Through its 6 Te, each Nb shares edges with 6 Nb.", "The strongest bonds, judged by their lengths, form layers, and the shortest contact between those is Te–Te at 3.89 Å.", "Another structure of this formula, a measured one (COD 2310357) in space group C2/m, lies 3 meV per atom below the crystal, which counts as a tie, and its volume is about 3% smaller.", "The magnetic order is undecided, since the lowest states are too close to rank with confidence. Its opposed Nb moments are equal, as in an antiferromagnet, and it counts as ferrimagnetic only because no symmetry relates their sites."]}, "run_times": {"relaxation_and_ground_state": ["The learned potential PET-MAD, first guess at the structure, which DFT may not use (12 atoms): 12 s on 4 vCPUs (AMD EPYC).", "r²SCAN+rVV10 single point, 2 runs (12 atoms): 15 s (36 k-points, spin-polarised) and 18 s (144 k-points, light settings) on 4 vCPUs (AMD EPYC).", "r²SCAN+rVV10 single point, 19 runs (spin-polarised, light settings): from 10 s (12 atoms, 168 k-points) to 51 s (24 atoms, 96 k-points) on 16 vCPUs, summing to 7.3 min.", "r²SCAN+rVV10 relaxation, 6 runs (12 atoms, spin-polarised): from 29 s (256 k-points, 4 steps) to 91 s (256 k-points, 7 steps) on 16 vCPUs (AMD EPYC), summing to 5.2 min.", "r²SCAN+rVV10 single point with band energies (12 atoms, 256 k-points, bands at 189 k-points, spin-polarised): 85 s on 16 vCPUs (AMD EPYC).", "r²SCAN+rVV10 single point with density of states (12 atoms, 64 k-points, 512-point k-mesh for the density of states, spin-polarised): 43 s on 16 vCPUs (AMD EPYC).", "r²SCAN+rVV10+SOC single point with density of states (12 atoms, 64 k-points, 512-point k-mesh for the density of states): 2.5 min on 16 vCPUs (AMD EPYC).", "Together these used 4.6 vCPU-hours."]}}